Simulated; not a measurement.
{"compound": "Pt(C11H11N2)(acac)", "formula": "C16H18N2O2Pt", "g_per_mol": 465.4, "ligands_with_charges_guessed_from_their_bond_lengths": {"C11H11N2": "Cc1cc(C)c(-c2ccccn2)[n-]1, bound by 2 N in the start", "acac": "CC(=O)C=C(C)[O-], bound by 2 O in the start"}, "crystal": "This packing is hypothetical. The start is the measured structure of Pd(C11H11N2)(acac) (at 298 K, Pucci et al., 2009, doi:10.1039/b818603k; COD 7104236), with its Pd replaced by Pt. A real crystal of the compound, if there is one, may pack or join in another way, which would probably make it less volatile. As it's used here, it's in P2_1/c and is made of molecules, with 8 C16H18N2O2Pt in a primitive cell.", "method": "Plane-wave PAW DFT in VASP 6.6.1, at 520 eV, without spin–orbit coupling. rev-vdW-DF2 relaxed the crystal, with its cell and in its starting symmetry unless a mode at Γ proved clearly unstable, and the free molecule. r²SCAN-D4, r²SCAN+rVV10 and, in all but the dearest crystals, PBE0-D4 are single points on those structures. The compound is taken to stay this crystal and to evaporate whole: melting, other crystal forms, the loss of a ligand and decomposition weren't calculated, so a value doesn't show that it can be sublimed. Each molecule is in a cube that keeps it over 9 Å from its images, with a dipole correction. The crystal's k-mesh is 2×1×1 for its energies, in a primitive cell of 12.7×14.2×17.0 Å, and repeats over at least 10.5 Å for its relaxation. PBE0's exact exchange is cut off at 7 Å in both phases. No larger or smaller molecule was tried in the vapour. Its vibrations weren't calculated, so it has no vapour pressure, and the crystal's stability is untested.", "known_errors": ["In a check against measurements, rev-vdW-DF2 met our marks for enthalpies and temperatures, but missed our mark for changes between like compounds. They're mostly halides, carbonyls, cyclopentadienyls and β-diketonates, with no amide or alkoxide. Some vibrations, single points and gases' shapes were redone after its first scores.", "On 69 measured crystals the enthalpy's mean error was 13% in rev-vdW-DF2, 13% in r²SCAN-D4, 19% in r²SCAN+rVV10 and 11% in PBE0-D4, with biases of +8%, +3%, +17% and +3%. Part of that is the measurements', as two of one compound differ by 13% on average, in the 39 that have several. In rev-vdW-DF2 the change between 92 like pairs was off by 14 kJ/mol (81% of its mean size), with the right sign in 40 of the 53 changes of 10 kJ/mol or more.", "On 29, the kelvins at which a measured pressure is reached were off by 8%, 12%, 8% and 12%, in that order of methods, and the pressures by a mean 1.0, 1.6, 1.0 and 1.7 powers of ten. For the 16 metal-organics, hypothetical packings included, log10 of the calculated pressure over the measured one averaged +1.2, +1.9, +0.1 and +2.4, and 9 M(acac)3's entropies of sublimation were 12 to 20% too high, which r²SCAN+rVV10's high enthalpies offset.", "Hypothetical packings were off by 24% in 25 enthalpies and 15% in 6 temperatures, in rev-vdW-DF2. The worst temperature, ZrBr4's, was off by -44%.", "A second DFT program, our DFT code, repeated 44 early crystals' static energies on the same structures. It differed by a mean 1.5% in r²SCAN+rVV10, but was always lower in rev-vdW-DF2: by 4 to 7% for compounds with carbon, and by up to 18% for halides.", "In small crystals, 680 eV (six tested) or finer grids (five) moved the static energies by 0.6% at most. Another 3 Å on the least vacuum and the mesh's least repeat (eleven) moved them by up to 0.3%, or 2% in SbI3. A larger cell for the vibrations moved six crystals' entropies by up to 1.6%, and their lowest optical modes by up to 7%, but in 39 whose first cell had forces of over 0.04 eV/Å it moved the entropy by up to 6%, and in 17 of those a low mode by 10 to 58%. ", "For a random 30 early molecules of over 35 atoms, a longer search of the gas's shapes, from another seed, gained at most 0.6 kJ/mol (0.3% of the static energy). "], "spin": {"net_unpaired_electrons": "0", "about": "The lowest that was found in r²SCAN, for the molecule in its starting shape. It's held in both phases, with the crystal's molecules parallel.", "others_in_kJ_per_mol_above_it": {"2": 228}}, "sublimation": [{"change": "Pt(C11H11N2)(acac), crystal → Pt(C11H11N2)(acac), gas", "static_energy_kJ_per_mol": {"rev-vdW-DF2": 148.5, "r²SCAN-D4": 143.6, "r²SCAN+rVV10": 157.4, "PBE0-D4": 143.2, "range": "14.2 kJ/mol, 10% of their mean size"}, "enthalpy_at_298_K_kJ_per_mol_guessed_as_2RT_less": {"rev-vdW-DF2": 143.6, "r²SCAN-D4": 138.6, "r²SCAN+rVV10": 152.5, "PBE0-D4": 138.2, "range": "14.3 kJ/mol, 10% of their mean size"}}], "parts_of_the_first_static_energy_kJ_per_mol": {"parting_the_rigid_molecules_in_rev-vdW-DF2": 152.0, "their_relaxing_in_the_gas_in_rev-vdW-DF2": -3.4, "the_D4_term_of_r²SCAN-D4": 87.0, "the_D4_term_of_PBE0-D4": 149.5}, "in_rev-vdW-DF2": {"mean_bonds_Å": {"relaxed_crystal": {"Pt–O": 2.009, "Pt–N": 1.998}, "gas": {"Pt–O": 2.012, "Pt–N": 1.993}}, "crystal": {"density_g_per_cm3": 2.081, "short_contacts_between_molecules_Å": {"C···H": 2.61, "H···H": 2.06, "N···H": 2.62, "Pt···Pt": 3.5}, "space_group": "P2_1/c", "hall_symbol": "-P 2ybc", "cell_Å_and_degrees": [16.972, 12.723, 14.245, 90.0, 105.023, 90.0], "fractional_sites": "Pt 0.4660 0.8912 0.3743; Pt 0.0038 0.5848 0.0978; O 0.5705 0.9715 0.4227; O 0.4233 0.9926 0.2645; O 0.1124 0.5100 0.1317; O 0.9571 0.4916 0.1827; N 0.5005 0.7890 0.4841; N 0.3714 0.7924 0.3401; N 0.0412 0.6875 0.0119; N 0.9035 0.6728 0.0572; C 0.5403 0.6392 0.6307; C 0.5924 0.7245 0.6292; C 0.4684 0.6301 0.5579; C 0.5423 0.1043 0.2994; C 0.2640 0.6857 0.2825; C 0.5701 0.7979 0.5553; C 0.4481 0.7056 0.4830; C 0.3780 0.7067 0.4028; C 0.5909 0.0545 0.3821; C 0.4633 0.0747 0.2482; C 0.3109 0.6388 0.3682; C 0.3024 0.7802 0.2670; C 0.6735 0.0968 0.4329; C 0.4175 0.1408 0.1641; C 0.2914 0.5406 0.4153; C 0.2750 0.8572 0.1865; C 0.0843 0.8387 0.8940; C 0.1387 0.7576 0.9340; C 0.0086 0.8432 0.9137; C 0.0758 0.3824 0.2375; C 0.7877 0.7667 0.0285; C 0.1146 0.6833 0.9920; C 0.9865 0.7664 0.9736; C 0.9115 0.7592 0.0004; C 0.1286 0.4286 0.1880; C 0.9959 0.4142 0.2334; C 0.8398 0.8200 0.9821; C 0.8284 0.6762 0.0743; C 0.2123 0.3834 0.1983; C 0.9475 0.3584 0.2928; C 0.8220 0.9196 0.9252; C 0.7981 0.5971 0.1339; H 0.5560 0.5805 0.6886; H 0.6491 0.7349 0.6856; H 0.4267 0.5649 0.5577; H 0.5671 0.1750 0.2743; H 0.2071 0.6556 0.2356; H 0.6070 0.8670 0.5503; H 0.7199 0.0356 0.4340; H 0.6747 0.1149 0.5090; H 0.6888 0.1672 0.3968; H 0.3523 0.1430 0.1622; H 0.4228 0.1063 0.0948; H 0.4420 0.2213 0.1683; H 0.3387 0.4794 0.4214; H 0.2330 0.5065 0.3742; H 0.2858 0.5565 0.4895; H 0.2659 0.9357 0.2146; H 0.2174 0.8311 0.1367; H 0.3209 0.8669 0.1446; H 0.1008 0.8976 0.8464; H 0.1984 0.7514 0.9189; H 0.9651 0.9047 0.8820; H 0.0992 0.3151 0.2840; H 0.7262 0.7905 0.0296; H 0.1530 0.6173 0.0246; H 0.2588 0.4455 0.2202; H 0.2167 0.3520 0.1276; H 0.2248 0.3199 0.2525; H 0.8821 0.3630 0.2561; H 0.9577 0.3968 0.3646; H 0.9660 0.2756 0.3057; H 0.8261 0.9097 0.8496; H 0.8645 0.9836 0.9576; H 0.7601 0.9471 0.9221; H 0.7990 0.5166 0.1055; H 0.7352 0.6158 0.1355; H 0.8367 0.5951 0.2091"}, "gas": {"Pt(C11H11N2)(acac)": {"search": "The learned potential OrbMol-v2 relaxed 16 shaken starts, with any groups turned, and no other isomer tried. DFT relaxed the shape that it has in the crystal's start, and the potential's lowest. They ended within 0.3 kJ/mol.", "ligand_atoms_at_bonding_distance": "Pt has 2 N and 2 O", "dipole_D": 2.99, "structure_Å": "Pt 0.327 0.156 -0.215; O 1.602 1.716 -0.101; O 1.185 -0.544 -1.888; N -0.625 0.735 1.443; N -1.036 -1.289 -0.114; C -2.065 1.384 3.724; C -0.990 2.187 3.309; C -2.407 0.263 2.991; C 2.858 1.172 -2.068; C -2.481 -3.003 -0.189; C -0.299 1.826 2.164; C -1.679 -0.074 1.829; C -1.902 -1.182 0.974; C 2.552 1.951 -0.943; C 2.193 0.008 -2.477; C -2.821 -2.253 0.946; C -1.380 -2.391 -0.826; C 3.360 3.181 -0.630; C 2.641 -0.722 -3.716; C -3.928 -2.548 1.907; C -0.689 -2.848 -2.065; H -2.630 1.642 4.622; H -0.692 3.077 3.860; H -3.236 -0.372 3.296; H 3.693 1.504 -2.684; H -2.975 -3.909 -0.534; H 0.545 2.401 1.783; H 3.808 3.084 0.372; H 2.699 4.061 -0.606; H 4.157 3.349 -1.365; H 2.914 -1.756 -3.454; H 3.497 -0.233 -4.197; H 1.806 -0.780 -4.431; H -4.464 -3.458 1.604; H -4.668 -1.729 1.954; H -3.557 -2.709 2.934; H -0.728 -2.084 -2.858; H -1.170 -3.764 -2.436; H 0.376 -3.058 -1.884"}}}, "run_times": ["r²SCAN single point on a molecule, to choose its spin, in VASP, 2 runs (39 atoms): 63 to 145 s each on 16 vCPUs (AMD EPYC, Intel Xeon).", "rev-vdW-DF2 relaxation of a crystal and its cell in VASP (312 atoms): 3,958 s on 32 vCPUs (AMD EPYC).", "single points on a crystal, up to r²SCAN+rVV10, in VASP (312 atoms): 3,442 s on 32 vCPUs (Intel Xeon).", "single points on a crystal, up to PBE0, in VASP (312 atoms): 9,910 s on 32 vCPUs (AMD EPYC).", "rev-vdW-DF2 single point on a molecule in its crystal's shape, in VASP, 2 runs (39 atoms): 358 to 449 s each on 16 vCPUs (Intel Xeon).", "a search of a molecule's shapes, with the learned potential OrbMol-v2 (39 atoms): 31 s on 8 vCPUs (Intel Xeon).", "rev-vdW-DF2 relaxation of a molecule in VASP, 2 runs (39 atoms): 727 to 1,319 s each on 16 vCPUs (AMD EPYC, Intel Xeon).", "single points on a molecule, up to r²SCAN+rVV10, in VASP (39 atoms): 1,385 s on 16 vCPUs (AMD EPYC).", "single points on a molecule, up to PBE0, in VASP (39 atoms): 740 s on 16 vCPUs (Intel Xeon)."]}